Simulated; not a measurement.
{"formula": "C14H15BrN2O4", "space_group": "P2_1", "property": "refractive index and optical absorption", "method": {"name": "r²SCAN+rVV10 by independent particles, moved to HSE06's gap, without excitons, local fields, phonons or spin–orbit coupling", "program": "dft", "known_error": "In our tests on three crystals of molecules or rare-gas atoms the refractive index was 6 to 9% too high, partly because their relaxed cells are denser than the measured ones."}, "notes": ["Local fields, which are strong in a molecule or a molecular ion, would lower the index most along its bonds, and can halve the birefringence, though they hardly changed a carbonate's.", "The onsets rest on HSE06's gap, which is too narrow in such crystals, and leave out excitons, which lower a real edge and so take back much of that error, or reverse it. In our two tests, that gap lay 0.3 and 0.4 eV above the measured edge of absorption.", "Coordinates of k are in the reciprocal axes of the conventional cell.", "The remaining notes are on the crystal's structure and ground state.", "In a crystal of molecules, the gap in r²SCAN+rVV10 was typically 35 to 45% narrower than by G₀W₀ in our tests."], "values": {"refractive_index_at_long_wavelengths": 1.69, "electronic_permittivity": 2.85, "refractive_index_at_589_nm": 1.72, "refractive_index_at_589_nm_by_polarisation": {"at 37° from a": 1.63, "along b": 1.72, "at 29° from c": 1.79}, "birefringence_at_long_wavelengths": 0.147, "birefringence_at_589_nm": 0.163, "abbe_number": 32, "onset_of_direct_absorption_at_1_per_μm_eV": 5.13, "onset_above_band_gap_eV": 0.13, "onset_of_direct_absorption_at_10_per_μm_eV": 5.17, "direct_absorption_at_589_nm_per_μm": 0, "efficiency_of_an_ideal_solar_cell_0.5_μm_thick_by_direct_absorption_percent": 0.0}, "structure": {"cell": {"a": 8.242, "b": 5.988, "c": 14.705, "beta": 97.76}, "sites": [["C", "2a", 0.017, 0, 0.0783], ["C", "2a", 0.1343, 0.3269, 0.1678], ["C", "2a", 0.1519, 0.5793, 0.5864], ["C", "2a", 0.162, 0.7871, 0.8775], ["C", "2a", 0.1648, 0.7225, 0.5133], ["C", "2a", 0.2032, 0.2059, 0.666], ["C", "2a", 0.2222, 0.367, 0.5899], ["C", "2a", 0.2498, 0.6508, 0.4433], ["C", "2a", 0.3056, 0.2656, 0.7576], ["C", "2a", 0.308, 0.3022, 0.5189], ["C", "2a", 0.3224, 0.4418, 0.4449], ["C", "2a", 0.3279, 0.0609, 0.821], ["C", "2a", 0.4143, 0.1304, 0.9166], ["C", "2a", 0.4233, 0.8914, 0.7791], ["H", "2a", 0.0818, 0.887, 0.1293], ["H", "2a", 0.0997, 0.4262, 0.9496], ["H", "2a", 0.0937, 0.0276, 0.0244], ["H", "2a", 0.0744, 0.1936, 0.6759], ["H", "2a", 0.0826, 0.6331, 0.6404], ["H", "2a", 0.1155, 0.5065, 0.1669], ["H", "2a", 0.1073, 0.8852, 0.51], ["H", "2a", 0.1637, 0.2717, 0.239], ["H", "2a", 0.2369, 0.2876, 0.1312], ["H", "2a", 0.2404, 0.0407, 0.6449], ["H", "2a", 0.2487, 0.3971, 0.7939], ["H", "2a", 0.364, 0.138, 0.5203], ["H", "2a", 0.3879, 0.3869, 0.3898], ["H", "2a", 0.3729, 0.6773, 0.019], ["H", "2a", 0.4271, 0.3246, 0.7474], ["O", "2a", 0.1674, 0.9785, 0.8277], ["O", "2a", 0.2886, 0.6973, 0.9144], ["O", "2a", 0.3385, 0.172, 0.9792], ["O", "2a", 0.4266, 0.6453, 0.0829], ["N", "2a", 0.0102, 0.7121, 0.8779], ["N", "2a", 0.4948, 0.765, 0.7407], ["Br", "2a", 0.2709, 0.8458, 0.343]], "relaxed_in": "r²SCAN+rVV10", "starting_structure": "a measured one from the Crystallography Open Database"}, "ground_state": {"method": "r²SCAN+rVV10", "program": "dft", "energy_above_hull_meV_per_atom": 253, "magnetic_order": "none"}, "notes_on_the_results": {"notes": ["Every transition is moved up by 0.81 eV, which makes the least direct gap 5.13 eV, as in HSE06. The band gap in HSE06 is 5.00 eV, and without phonons nothing is absorbed between the two.", "The transition across r²SCAN+rVV10's least direct gap, at a point near k = (0.07, 0.33, −0.37), is weak: its Kane energy 2|p|²/m is 0.76 eV, as a mean over polarisations. That is summed over the 2 transitions within about 0.03 eV of the lowest. The first transition at that point whose mean Kane energy is 1 eV or more lies 0.28 eV higher. But absorption is strong just above that gap, so the transition across the least direct gap doesn't describe the edge.", "The polarisations' onsets lie close together: their spread, from where one reaches 1 per μm to where all do, is 0.02 eV.", "Up to 12 eV, the mean ε₂, smoothed by 0.1 eV, has 5 peaks, of which the lowest in energy and the most prominent are 2.5 at 5.4 eV, 2.6 at 6.0 eV, 1.8 at 7.0 eV and 2.5 at 8.7 eV."]}, "run_times": {"this_property": ["HSE06 single point with band energies (72 atoms, 8 k-points, bands at 6 k-points): 38 s on 32 vCPUs (Intel Xeon).", "r²SCAN+rVV10 single point with independent-particle optics (72 atoms, 24 k-points, 12-point k-mesh for the optics, 286 bands, k·p interpolation between the k-points): 70 s on 16 vCPUs (Intel Xeon).", "r²SCAN+rVV10 single point with independent-particle optics (72 atoms, 24 k-points, 1 k-point for the optics, 109 empty bands): 37 s on 16 vCPUs (Intel Xeon).", "Together these used 49 vCPU-minutes."]}}